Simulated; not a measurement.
{"formula": "La8Ge3Se5", "space_group": "R-3m", "property": "surface energy and work function", "of": {"face": "(0 0 0 1)", "terminations": ["half a plane of Se, with 4 La at 1.84 Å beneath it as cut", "half a plane of Se, with 4 La at 1.84 Å beneath it as cut"]}, "method": {"name": "r²SCAN+rVV10 on a slab", "program": "dft", "known_error": "In our r²SCAN tests, work functions were 0.2 eV too low on average and up to 0.7 (37 faces of 16 crystals), and five elements' mean surface energies within 21% of measurement; compounds' are untested."}, "notes": ["The surface stress is rough: in our test on one face of a metal, it went from 0.8 to 1.9 N/m with the mesh and the thickness.", "The cut leaves half of one plane on each side, and a face that ends in a whole plane can have very different values.", "The cut breaks 18.2 La–Se (3.08 to 3.14 Å) bonds per nm², for the two new faces together.", "The slab's two sides end in the same planes, but their atoms may lie differently, so its energy and stress are their means, and any pair of numbers has one for each.", "The slab is bare and stoichiometric. A learned potential (PET-OMat) chose its cut and starting positions, from which r²SCAN+rVV10 relaxed it, with its middle held. A reconstruction may have been missed, and no other thickness was tried."], "values": {"mean_surface_energy_J_per_m2": 1.2, "work_function_eV": [4.05, 4.02], "mean_tensile_surface_stress_averaged_over_directions_N_per_m": -0.2, "outer_atoms_move_out_from_slab_middle_A": [{"Se": -0.21}, {"Se": -0.2}]}, "structure": {"cell": {"a": 8.727, "c": 21.345}, "sites": [["La", "6c", 0, 0, 0.2472], ["La", "18h", 0.1638, 0.8362, 0.0862], ["Ge", "9d", 0.5, 0, 0.5], ["Se", "3a", 0, 0, 0], ["Se", "3b", 0, 0, 0.5], ["Se", "9e", 0.5, 0, 0]], "relaxed_in": "r²SCAN+rVV10", "starting_structure": "a guess, made by putting other elements into another crystal's structure, and relaxing or resizing it with learned potentials", "slab": {"atoms": 32, "thickness_A": 14.2, "surface_cell": {"a": 8.73, "b": 8.73, "gamma": 120.0}}}, "ground_state": {"method": "r²SCAN+rVV10", "program": "dft", "energy_above_hull_meV_per_atom": 4, "magnetic_order": "none"}, "run_times": {"this_property": ["The learned potential PET-OMat, first guess at the structure, which DFT may not use (16 atoms): 8 s on 4 vCPUs (AMD EPYC).", "The learned potential PET-OMat, screening and relaxations of candidate slabs, 3 runs (at most 112 atoms): from 30 s (1 face) to 3.0 min (12 faces) on 16 vCPUs, summing to 4.2 min.", "r²SCAN+rVV10 relaxation in a fixed cell, 4 runs (32 atoms, 25 k-points, cell with vacuum): from 2.4 min (4 steps) to 3.6 min (5 steps) on 16 vCPUs (Intel Xeon), summing to 12 min.", "r²SCAN+rVV10 single point, 7 runs: from 74 s (16 atoms, 490 k-points) to 3.3 min (32 atoms, 49 k-points, cell with vacuum) on 16 vCPUs (Intel Xeon), summing to 15 min.", "Together these used 8.3 vCPU-hours.", "These runs were for 4 cuts of its faces together."]}}